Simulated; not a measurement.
{"material": "amorphous Zn₆₈Ge₁₉In₁₃ oxide", "family": "amorphous oxide semiconductors", "design": {"base": "Zn", "second": "Ge", "second_percent": 19, "third": "In", "third_percent": 13, "fourth": null, "fourth_percent": 0}, "nominal_atomic_percent": {"Ge": 8.43, "In": 5.76, "O": 55.65, "Zn": 30.16}, "method": "One cell of this glass, which learned potentials quenched from the melt and DFT then relaxed. One cell's values scatter about the glass's. Springs kept the hot anions from pairing. So fast a quench leaves more disorder than a real glass has, and the composition may really crystallise or unmix. VASP then calculated the cells in r²SCAN+rVV10 at one k-point, without spin. A cell counts as relaxed if no force is over 0.15 eV/Å. A learned potential proposes how the ions follow a strain or a field, and directions in which it slides are pinned. That can leave one cell's modulus a fifth too high. The moduli are Voigt's averages, an upper bound. Neighbours are counted within 1.32 times the cation's usual distance to its three nearest anions, and their means are over the cations. The mean bond length averages each kind of bond's median. The formation energy is from the elements' crystals and molecules, whose runs had their own cutoff and k-meshes, with no correction. The electrons' responses are plain r²SCAN's. ε∞ is from our DFT code, by perturbation theory on a 3×3×3 mesh, with the cells as VASP had relaxed them. The ions' part of κ is VASP's, with Born charges from a finite field at one k-point. The spectrum is VASP's, of independent electrons on a 3×3×3 mesh, with the empty bands raised by HSE06's shift. Tauc's line is fitted where α is 30,000 to 200,000 per cm, and no gap is given where it ends well below the cells' lowest transitions. The index is at 633 nm, from our DFT code's ε∞, with that spectrum's dispersion.", "check_against_measurements": {"summary": "Against measurements on dense films and bulk glasses of oxides and oxynitrides, this method's mean error, and its root-mean-square error in a change, were: density 1% low and 5% (45 cases); Young's modulus 18% low and 21% (29 cases); index 1% high and 3% (34 cases); dielectric constant κ 3% low and 37% (76 cases); Tauc gap 13% low and 23% (31 cases, and 1 with no value). Over amorphous materials of all sorts, they were 1% high and 2% for 50 bond lengths, and 1% high and 13% for 53 coordination numbers. No formation energy or thermal conductivity was compared. Those cases had ε∞ from VASP's finite field at one k-point, so the index and κ with our DFT code's ε∞ haven't been compared with measurements.", "properties": {"density": {"bar": "met", "least_change_taken_as_resolved": "12%"}, "Young's modulus": {"bar": "missed, with an error in a change of 21% (23% among films), against a bar of 11% and 64% for predicting no change", "least_change_taken_as_resolved": "26%"}, "refractive index": {"bar": "missed, with an error in a change of 4.1% among films, against a bar of 3.5% and 19% for predicting no change", "least_change_taken_as_resolved": "7%"}, "dielectric constant κ": {"bar": "missed, with an error in a change of 37% (45% among films), against a bar of 15% and 90% for predicting no change", "least_change_taken_as_resolved": "57%"}, "mean bond length": {"bar": "missed, with an error in a change of 2.7% among films, against a bar of 2% and 22% for predicting no change", "least_change_taken_as_resolved": "4%"}, "mean coordination number": {"bar": "missed, with an error in a change of 13% (15% among films), against a bar of 10% and 69% for predicting no change", "least_change_taken_as_resolved": "17%"}}}, "atoms_in_the_cell": {"Ge": 8, "In": 6, "O": 55, "Zn": 30}, "density_g_per_cm3": 5.47, "youngs_modulus_gpa": 90.886, "mean_coordination": 4.364, "mean_bond_length_angstrom": 1.978, "formation_energy_ev_per_atom": -1.641, "static_dielectric_constant": 12.284, "refractive_index": 2.028, "bulk_modulus_gpa": 89.418, "shear_modulus_gpa": 34.152, "electronic_dielectric_constant": 3.92, "hse06_gap_between_levels_at_gamma_ev": 2.578, "failures": [], "structure_from_the_learned_potential": {"cubic_cell_side_angstrom": 10.814, "positions_angstrom": {"Ge": [[7.64, 3.937, 6.193], [5.704, 6.584, 8.269], [4.502, 2.951, 2.571], [1.27, 9.549, 10.622], [7.722, 7.299, 2.126], [0.028, 3.93, 2.996], [5.302, 3.603, 8.664], [9.245, 10.445, 6.644]], "In": [[6.953, 0.792, 1.636], [0.067, 4.888, 5.853], [2.708, 5.432, 7.541], [6.833, 0.612, 9.213], [9.273, 3.091, 0.508], [2.841, 7.886, 4.912]], "O": [[8.453, 7.812, 3.685], [9.117, 4.012, 2.317], [9.165, 0.023, 4.95], [1.006, 8.509, 4.152], [1.317, 0.523, 4.194], [10.459, 9.981, 10.056], [0.004, 2.245, 2.078], [8.074, 1.512, 10.772], [1.39, 10.576, 1.231], [2.598, 2.255, 10.327], [5.542, 5.226, 9.486], [5.524, 2.278, 9.729], [10.796, 2.362, 10.012], [10.388, 5.459, 3.879], [3.757, 3.602, 7.905], [6.271, 2.739, 2.704], [1.074, 4.078, 7.551], [9.673, 4.906, 10.253], [2.103, 5.17, 9.885], [2.098, 7.35, 8.222], [0.038, 9.847, 7.098], [6.424, 0.019, 3.506], [6.265, 8.0, 5.445], [9.124, 4.318, 7.022], [6.901, 5.742, 2.024], [7.136, 5.27, 5.102], [2.273, 1.349, 6.777], [1.18, 7.863, 0.332], [4.477, 1.222, 4.963], [2.068, 5.907, 5.517], [10.009, 6.927, 6.12], [5.571, 10.78, 0.195], [8.146, 9.111, 6.951], [0.591, 3.222, 4.565], [3.586, 3.501, 3.959], [9.941, 7.231, 8.93], [6.426, 8.443, 1.793], [9.011, 7.646, 0.995], [3.934, 1.387, 2.027], [5.186, 8.188, 8.743], [8.88, 10.674, 2.195], [3.529, 9.19, 3.224], [1.473, 4.604, 2.133], [4.695, 6.057, 6.949], [6.541, 3.43, 7.446], [4.37, 7.271, 0.438], [7.412, 6.628, 7.959], [5.608, 0.033, 7.624], [2.664, 9.968, 9.661], [7.588, 9.504, 9.978], [8.705, 0.821, 7.859], [4.308, 4.152, 1.294], [7.813, 2.711, 4.987], [4.082, 6.544, 3.731], [3.15, 9.418, 6.325]], "Zn": [[9.022, 9.613, 0.578], [5.748, 8.832, 10.685], [8.405, 8.34, 8.759], [10.376, 7.344, 4.137], [1.439, 10.507, 5.95], [3.307, 8.892, 8.194], [10.389, 6.755, 10.781], [7.493, 4.26, 3.315], [8.073, 7.276, 5.825], [6.322, 1.62, 4.692], [5.438, 6.298, 5.087], [2.237, 2.4, 8.359], [2.628, 5.165, 3.692], [1.207, 1.615, 0.71], [6.08, 9.299, 6.722], [9.981, 0.847, 9.259], [5.399, 5.625, 0.742], [7.994, 9.731, 3.768], [8.999, 5.559, 8.497], [2.531, 4.05, 0.541], [0.292, 7.856, 7.491], [0.454, 4.215, 9.353], [1.681, 9.848, 2.956], [4.039, 0.571, 6.706], [4.061, 1.114, 10.802], [10.313, 0.831, 3.44], [4.572, 7.864, 2.317], [2.328, 2.157, 4.841], [4.416, 0.001, 3.472], [2.684, 6.951, 10.304]]}}, "structure_relaxed_by_dft": {"cubic_cell_side_angstrom": 10.767, "positions_angstrom": {"Ge": [[7.617, 3.895, 6.182], [5.682, 6.552, 8.219], [4.464, 2.934, 2.556], [1.28, 9.503, 10.575], [7.706, 7.262, 2.138], [0.016, 3.926, 2.967], [5.264, 3.568, 8.632], [9.188, 10.411, 6.61]], "In": [[6.908, 0.775, 1.632], [0.062, 4.881, 5.821], [2.691, 5.409, 7.512], [6.803, 0.61, 9.169], [9.24, 3.05, 0.506], [2.855, 7.852, 4.901]], "O": [[8.423, 7.77, 3.704], [9.056, 3.986, 2.308], [9.12, 0.033, 4.916], [1.004, 8.528, 4.211], [1.31, 0.549, 4.158], [10.424, 9.919, 9.989], [0.007, 2.243, 2.052], [8.034, 1.49, 10.724], [1.369, 10.529, 1.229], [2.595, 2.246, 10.268], [5.518, 5.201, 9.445], [5.489, 2.256, 9.714], [10.76, 2.346, 9.946], [10.353, 5.47, 3.838], [3.736, 3.566, 7.836], [6.235, 2.706, 2.686], [1.061, 4.063, 7.51], [9.625, 4.877, 10.234], [2.117, 5.151, 9.807], [2.111, 7.343, 8.189], [0.028, 9.824, 7.09], [6.375, 0.01, 3.502], [6.197, 7.957, 5.401], [9.104, 4.283, 7.0], [6.869, 5.711, 2.033], [7.112, 5.24, 5.099], [2.223, 1.337, 6.744], [1.203, 7.822, 0.354], [4.442, 1.238, 4.949], [2.062, 5.894, 5.488], [9.969, 6.896, 6.112], [5.542, 10.709, 0.202], [8.091, 9.068, 6.906], [0.567, 3.216, 4.541], [3.562, 3.503, 3.948], [9.918, 7.189, 8.91], [6.421, 8.422, 1.803], [8.999, 7.616, 1.014], [3.869, 1.375, 2.012], [5.182, 8.168, 8.679], [8.839, 10.634, 2.195], [3.507, 9.136, 3.211], [1.457, 4.596, 2.088], [4.668, 6.009, 6.907], [6.539, 3.379, 7.447], [4.381, 7.251, 0.418], [7.393, 6.591, 7.908], [5.579, 0.057, 7.579], [2.693, 9.957, 9.642], [7.568, 9.461, 9.932], [8.641, 0.839, 7.817], [4.286, 4.148, 1.289], [7.794, 2.68, 4.958], [4.063, 6.505, 3.69], [3.158, 9.392, 6.29]], "Zn": [[9.0, 9.581, 0.579], [5.734, 8.778, 10.63], [8.392, 8.304, 8.715], [10.346, 7.346, 4.14], [1.415, 10.444, 5.896], [3.321, 8.885, 8.156], [10.362, 6.708, 10.761], [7.447, 4.217, 3.314], [8.023, 7.232, 5.801], [6.287, 1.605, 4.682], [5.405, 6.234, 5.045], [2.188, 2.386, 8.32], [2.596, 5.157, 3.649], [1.223, 1.614, 0.711], [6.02, 9.259, 6.681], [9.952, 0.831, 9.189], [5.397, 5.597, 0.735], [7.934, 9.677, 3.769], [8.96, 5.528, 8.474], [2.527, 4.023, 0.515], [0.303, 7.837, 7.471], [0.443, 4.205, 9.311], [1.67, 9.813, 2.945], [4.0, 0.599, 6.696], [4.017, 1.053, 10.738], [10.255, 0.838, 3.417], [4.574, 7.835, 2.304], [2.316, 2.159, 4.817], [4.372, 0.003, 3.47], [2.698, 6.925, 10.253]]}}, "run_times": ["r²SCAN response to a field in our DFT code, 4 runs (99 to 104 atoms): 26 to 34 s each on one H100."]}